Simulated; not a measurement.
{"formula": "Ba2LaAg5S6", "space_group": "C2/m", "property": "point defect", "of": {"defect": "interstitial H"}, "method": {"name": "r²SCAN supercell at one k-point, searched from several starting structures in PBEsol, corrected for its size, and set against HSE06's band edges", "program": "VASP 6.6.1, with our DFT code for the band edges and the permittivity, and pydefect 0.10.1 for the correction", "known_error": "Hydrogen's levels were 0.07 eV from measured ones on average in eight semiconductors; formation energies were 0.5 eV off for Schottky and Frenkel pairs, nearly all in halides, and a like calculation of neutral oxygen vacancies was 0.8 eV off."}, "notes": ["Charges from +1 to −1 were calculated, in a supercell of 56 atoms whose images lie 9.5 Å apart. There, at one mean-value k-point, away from Γ, VASP relaxed twelve defect structures with PBEsol, and then, with r²SCAN, the best at each charge that the defect held. A relaxation stops, often at its first step in the second functional, once it is predicted to gain under 4 meV more in the first or 8 meV in the second, and that gain is counted. One that runs out of steps may have up to 50 meV left. The size correction (after Kumagai and Oba) uses a static permittivity of 13.2 to 14.9 by axis.", "H₂ is taken as no richer than at 1000 K and 1 bar, and all else is at 0 K. Steam and hydrogen's other gaseous compounds are counted only as solids at 0 K, so in a crystal that hydrogen reduces easily the true formation energy is higher.", "Only its likeliest places were calculated, so a lower one may have been missed. Only the nearest neighbours are listed, so longer bonds may be left out.", "The remaining notes are on the crystal's structure and ground state.", "r²SCAN puts Cu's and Ag's filled d levels too high, so such a compound's gap is typically 0.6 to 1.1 eV too narrow, and can close."], "caution": "Some of these results are doubtful; see the notes after them.", "structure": {"cell": {"a": 14.033, "b": 4.266, "c": 11.261, "beta": 94.75}, "sites": [["Ag", "2a", 0, 0, 0], ["Ag", "4i", 0.0195, 0, 0.2533], ["Ag", "4i", 0.3563, 0, 0.0358], ["Ba", "4i", 0.251, 0, 0.709], ["La", "2d", 0, 0.5, 0.5], ["S", "4i", 0.1322, 0, 0.4477], ["S", "4i", 0.1581, 0, 0.0996], ["S", "4i", 0.414, 0, 0.2574]], "relaxed_in": "r²SCAN", "starting_structure": "a measured one from the Crystallography Open Database"}, "values": {"host_band_gap_eV": 2.25, "stable_charges": [1, -1], "transition_levels": [{"charges": "+1/-1", "above_valence_band_eV": 1.45, "below_conduction_band_eV": 0.81}], "formation_energy_with_fermi_level_at_valence_band_top_eV": {"+1": 0.54, "0": 2.58, "-1": 3.43}, "formation_energy_with_fermi_level_in_mid_gap_eV": 1.67, "growth_for_these_energies": {"favours_the_defect": "most", "chemical_potentials_from_elements_at_0_K_eV": {"H": -0.71}, "in_equilibrium_with": ["H₂ gas at 1000 K and 1 bar"]}}, "ground_state": {"method": "r²SCAN", "program": "our DFT code", "energy_above_hull_meV_per_atom": 0, "magnetic_order": "none"}, "notes_on_the_results": {"notes": ["Aligned by the mean electrostatic potential, HSE06's valence-band top lies 0.47 eV below r²SCAN's, and its conduction-band bottom 0.10 eV above r²SCAN's, whose gap is 1.68 eV with the supercell's settings. Unless it is said below, a deep level stays put while those edges move, so its depth changes by that edge's shift.", "The level (+1/−1) takes more than one electron at once (negative U), and there the charge 0 lies 0.59 eV higher.", "At a charge of +1, it has 1 S at 1.39 Å. At a charge of −1, it has 1 La at 2.20 Å and 2 Ba at 2.65 Å.", "Much of the conduction-band bottom lies on La, whose 4f levels r²SCAN misplaces, so the defect's levels are less sure than usual."]}, "run_times": {"this_property": ["Our DFT code, r²SCAN single point (14 atoms, 36 k-points): 9 s on 4 vCPUs (AMD EPYC 9R45).", "Our DFT code, HSE06 single point with band energies (14 atoms, 36 k-points, bands at 2 k-points): 2.4 min on 16 vCPUs (AMD EPYC).", "Our DFT code, r²SCAN single point with band energies (14 atoms, 60 k-points, bands at 4 k-points): 10 s on 4 vCPUs (AMD EPYC).", "Our DFT code, r²SCAN DFPT Γ-point phonons, permittivity and Born charges with their ground state (14 atoms, 60 k-points, further k-points of its own for the field's response): 69 s on 16 vCPUs (AMD EPYC).", "pydefect, finite-size charge corrections, 12 runs: 2 to 3 s each on 4 vCPUs (AMD EPYC), summing to 25 s.", "Its runs, timed or not, include those on the perfect crystal, and any on an element, but not those behind its hull of competing phases."]}}